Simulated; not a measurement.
{"formula": "Ti6NbNi5", "space_group": "Cmmm", "property": "relaxed structure and formation energy", "method": {"name": "r²SCAN", "program": "dft", "known_error": "On magnetic metals in our tests, it missed measured formation enthalpies by 0.08 eV per atom and volumes by 2% on average. Its competing phases and elements may have used any of our builds. Put on one zero, their energies agreed within 0.13 meV per atom in nine of ten, but about one magnetic run in fifty ended in another state."}, "notes": ["A learned potential took the relaxation's first steps, and DFT finished it. No distortion of lower symmetry was looked for, except any that an order of spins or orbitals brings, so the crystal may be unstable against one.", "The hull is built from a list of measured and predicted phases of these elements, in the same method. Most of those were relaxed by a learned potential and then loosely by DFT, which in a few left the potential's cell as it was.", "In our tests the cohesive energies of 22 transition metals missed by 0.4 eV per atom on average, and a compound carries its elements' errors in proportion.", "The states at the Fermi level are averaged over about 0.1 eV.", "A label such as Ti1 counts that element's sites, in the structure's order.", "The formation energy is relative to ω-Ti (lower in r²SCAN than its usual form), bcc Nb and ferromagnetic fcc Ni.", "Our list of phases has no other structure of this formula, so none was compared."], "caution": "Some of these results are doubtful; see the notes after them.", "values": {"formation_energy_eV_per_atom": -0.263, "energy_above_hull_meV_per_atom": 73, "cohesive_energy_eV_per_atom": 5.08, "band_gap_eV": 0.0, "states_at_fermi_level_per_eV_per_atom": 0.9, "unenhanced_sommerfeld_coefficient_mJ_per_K2_per_mol_of_atoms": 2.13, "density_g_per_cm3": 6.69, "volume_Å3_per_atom": 13.94, "magnetic_order": "antiferromagnetic", "kind_of_order_is_decided_in_this_method": true, "net_moment_μB_per_formula_unit": 0.0, "dimensions_of_bonding": 3, "is_polar": false, "nearest_neighbours_Å": {"Ti–Ni": 2.56, "Ti–Nb": 2.66}, "neighbours": {"Ti1": "6 Ni (4 at 2.60 and 2 at 2.70 Å), 2 Nb at 2.66 Å and 6 Ti (1 at 2.96, 4 at 3.04 and 1 at 3.15 Å)", "Ti2": "7 Ni at 2.56 to 2.65 Å, 1 Nb at 2.66 Å and 6 Ti at 2.98 to 3.10 Å", "Nb": "8 Ti at 2.66 Å and 6 Ni (2 at 3.05 and 4 at 3.06 Å)", "Ni1": "8 Ti (4 at 2.60 and 4 at 2.63 Å), 4 Ni at 3.03 Å and 2 Nb at 3.05 Å", "Ni2": "8 Ti (2 at 2.56, 4 at 2.65 and 2 at 2.70 Å), 4 Ni (2 at 2.94 and 2 at 3.05 Å) and 2 Nb at 3.06 Å", "Ni3": "8 Ti (2 at 2.57, 2 at 2.60 and 4 at 2.62 Å) and 6 Ni (2 at 3.00, 2 at 3.03 and 2 at 3.05 Å)"}, "lowest_mixture_of_other_formulas": [{"formula": "TiNi", "space_group": "Cmcm", "share_of_atoms": 0.667, "formation_energy_eV_per_atom": -0.4, "structure_is_from": "the Materials Project"}, {"formula": "Ti2Ni", "space_group": "Fd-3m", "share_of_atoms": 0.25, "formation_energy_eV_per_atom": -0.28, "structure_is_from": "the Materials Project"}, {"formula": "Nb", "share_of_atoms": 0.083}], "energy_above_that_mixture_meV_per_atom": 73}, "structure": {"cell": {"a": 4.287, "b": 12.775, "c": 6.107}, "sites": [["Ti", "4k", 0, 0, 0.258], ["Ti", "8n", 0, 0.3309, 0.254], ["Nb", "2b", 0.5, 0, 0], ["Ni", "2c", 0.5, 0, 0.5], ["Ni", "4i", 0, 0.1714, 0], ["Ni", "4j", 0, 0.1677, 0.5]], "relaxed_in": "r²SCAN", "before_relaxation": {"source": "a calculated one from the Alexandria database", "space_group": "Cmmm", "cell": {"a": 4.308, "b": 12.819, "c": 6.176}, "sites": [["Ti", "4k", 0, 0, 0.257], ["Ti", "8n", 0, 0.3307, 0.2541], ["Nb", "2b", 0.5, 0, 0], ["Ni", "2c", 0.5, 0, 0.5], ["Ni", "4i", 0, 0.1716, 0], ["Ni", "4j", 0, 0.1662, 0.5]]}}, "notes_on_the_results": {"notes": ["DFT often gives a metal weak moments that the real one lacks, so this one's may not be real."]}, "run_times": {"relaxation_and_ground_state": ["The learned potential PET-OMat, first guess at the structure, which DFT may not use (12 atoms): 8 s on 4 vCPUs (Intel Xeon).", "r²SCAN single point, 12 runs (12 atoms): from 10 s (192 k-points, light settings) to 66 s (192 k-points, spin-polarised, light settings) on 4 vCPUs, summing to 8.1 min.", "r²SCAN single point, 22 runs (spin-polarised): from 12 s to 2.4 min (both of those: 24 atoms, 96 k-points, light settings) on 16 vCPUs, summing to 20 min.", "r²SCAN relaxation, 2 runs (spin-polarised): 15 s (12 atoms, 216 k-points, 5 steps) and 1.9 min (24 atoms, 270 k-points, 4 steps) on 16 vCPUs.", "r²SCAN single point with band energies (24 atoms, 270 k-points, bands at 152 k-points, spin-polarised): 2.6 min on 16 vCPUs (Intel Xeon).", "Together these used 7.2 vCPU-hours."]}}